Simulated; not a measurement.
{"formula": "Cu3TaSe4", "space_group": "P-43m", "property": "quasiparticle band gap", "method": {"name": "G₀W₀ from r²SCAN with the DFT code's correction for the incomplete basis, without phonons or spin–orbit coupling, but for the values that name the coupling", "program": "The DFT code, with the basis correction from", "known_error": "In our tests on 40 compounds of Cu, G₀W₀ from r²SCAN with the basis correction and the self-energy's diagonal alone missed 26 measured band gaps by 0.3 eV on average (by 14% in the median) and by 0.8 at worst, and was too wide in 6 and too narrow in 20. It lay from 0.19 eV below to 0.78 eV above the 14 measured optical gaps, which excitons can lower, and differed from them by 7% in the median. Spin–orbit coupling was included in those tests."}, "notes": ["For the gap with spin–orbit coupling, each band edge is moved as the coupling moves it in r²SCAN."], "structure": {"cell": {"a": 5.669}, "sites": [["Cu", "3c", 0, 0.5, 0.5], ["Ta", "1b", 0.5, 0.5, 0.5], ["Se", "4e", 0.2513, 0.2513, 0.2513]], "relaxed_in": "r²SCAN", "starting_structure": "a calculated one from the Materials Project"}, "values": {"band_gap_eV": 2.65, "gap_type": "indirect", "valence_top_at": "R", "conduction_bottom_at": "X", "least_direct_gap_eV": 3.11, "least_direct_gap_at": "X", "numerical_error_eV": 0.25, "quasiparticle_weight_at_valence_top": 0.73, "quasiparticle_weight_at_conduction_bottom": 0.76, "gap_between_the_same_states_in_r²SCAN_eV": 1.78, "gap_between_the_same_states_with_bare_exchange_eV": 9.9, "band_gap_with_spin_orbit_eV": 2.62, "least_direct_gap_with_spin_orbit_eV": 3.08}, "measured": ["Measured: band gap 2.43 eV (powder, optical absorption).", "Measured: band gap 2.35 eV (sulvanite)."], "ground_state": {"method": "r²SCAN", "program": "dft", "energy_above_hull_meV_per_atom": 0, "band_gap_eV": 1.78, "band_gap_with_spin_orbit_eV": 1.75, "magnetic_order": "none"}, "notes_on_the_results": {"notes": ["On 32 k-points, with the screening and the empty bands cut off at 100 eV, G₀W₀'s gap is an unconverged 2.46 eV between the final edge states. Extrapolating the mesh, from 16 and 32 points, changes that by 0.00 eV. The DFT code's own correction for the incomplete basis, taken from two further runs on that finer mesh, one without it and one with it and with the program's own choice of bands and screening cutoff, changes it by +0.19 eV. The numerical error is about ±0.25 eV, mostly from the basis. The basis's share of that error isn't measured for this crystal, but is taken as 40% of the correction, and at least 0.25 eV.", "The compact d levels of Cu converge very slowly with the basis in GW, so where they form a band edge, the gap rests on the DFT code's correction for that basis, and may be off by a few tenths of an eV.", "As is usual, this G₀W₀ takes only the self-energy's diagonal, and linearises the quasiparticle equation. The weights Z are from the runs without the basis correction.", "The DFT code gives the quasiparticle levels and their correction for the basis, and our own scripts extrapolate them in k-points and interpolate them onto a denser mesh of k-points."]}, "run_times": {"this_property": ["G₀W₀@r²SCAN quasiparticle energies with their ground state, 2 runs (8 atoms, 481 bands, 100 eV screening cutoff): 27 s (16 k-points) and 33 s (32 k-points) on 4 vCPUs (AMD EPYC).", "r²SCAN single point with band energies, 2 runs (8 atoms, 54 k-points): 8 s (bands at 3 k-points) and 9 s (bands at 1 k-point) on 4 vCPUs (AMD EPYC).", "G₀W₀@r²SCAN quasiparticle energies without the basis correction, with their ground state (8 atoms, 32 k-points, 481 bands, 100 eV screening cutoff): 44 s on 4 vCPUs (Intel Xeon).", "G₀W₀@r²SCAN quasiparticle energies with the basis correction, with their ground state (8 atoms, 32 k-points, 328 bands, 101 eV screening cutoff): 46 s on 4 vCPUs (Intel Xeon).", "r²SCAN+SOC single point with band energies (8 atoms, 54 k-points, with a search for the band edges over many further k-points): 16 s on 16 vCPUs (AMD EPYC).", "Together these used 15 vCPU-minutes."]}}